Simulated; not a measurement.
{"formula": "ScCoBi", "space_group": "F-43m", "property": "Bader charges", "method": {"name": "r²SCAN, with Bader's analysis of the density", "program": "our DFT code", "known_error": "In our tests on over 100 crystals, our DFT code's and VASP's mean charges of an element differed by 0.01 e in the median, and by about 0.3 e at most, in perchlorates, where our DFT code's match a calculation with all the electrons."}, "notes": ["A Bader charge is not an oxidation state: in a salt it's usually smaller, and in an alloy it also counts how the atoms share the space.", "Our own script averages the atoms' charges, and gives any maximum of the density on a bond between two like atoms of a non-metal or metalloid to those atoms.", "Electrons between the atoms, as in an electride, count as an atom's unless the density has a maximum there.", "The values leave out spin–orbit coupling.", "The remaining notes are on the crystal's structure and ground state.", "r²SCAN puts the magnetic metals Cr, Fe and Co too low in energy beside many of their compounds, so one that has been made can seem unstable, most of all where that element is among its competing phases.", "r²SCAN can give a metal moments that are too large, or that the real one lacks, and can choose the wrong order."], "caution": "The crystal's structure or ground state is in some doubt; see the notes after the results.", "structure": {"cell": {"a": 6.249}, "sites": [["Sc", "4a", 0, 0, 0], ["Co", "4c", 0.25, 0.25, 0.25], ["Bi", "4b", 0.5, 0.5, 0.5]], "relaxed_in": "r²SCAN", "starting_structure": "a calculated one from the Open Quantum Materials Database"}, "values": {"mean_charges_e": {"Sc": 1.48, "Co": -0.77, "Bi": -0.71}, "mean_basin_volumes_Å3": {"Sc": 12.0, "Co": 17.9, "Bi": 31.1}}, "ground_state": {"method": "r²SCAN", "program": "our DFT code", "energy_above_hull_meV_per_atom": 230, "magnetic_order": "antiferromagnetic"}, "notes_on_the_results": {"notes": ["The remaining notes are on the crystal's structure and ground state.", "In its magnetic order, a distortion strains the crystal by up to 0.3%, which is averaged out in the structure that is given."]}, "run_times": {"this_property": ["Our DFT code, r²SCAN single point with Bader charges (12 atoms, 864 k-points, spin-polarised): 67 s on 16 vCPUs (AMD EPYC)."]}}